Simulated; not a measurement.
{"formula": "CaWN3", "space_group": "C2/m", "property": "orbital make-up of the electronic states", "method": {"name": "r²SCAN, with Löwdin's projections of the states", "program": "our DFT code", "known_error": "In our tests on 61 crystals, our DFT code and VASP agreed within 0.05 eV on a centre and 1 point on a share nine times in ten, but another choice of orbitals often changes a share by 10 to 60% of itself, and typically moves a centre by 0.1 eV, or by 0.3 for an early metal's d and 0.7 for a metal's p."}, "notes": ["Our DFT code projects the states on free atoms' orbitals, made orthogonal by Löwdin's method, and our own script averages over energy, so counts and shares are approximate.", "A shell's centre is the mean energy of the middle 80% of its filled states, over all its element's atoms, and its marks are the means around their 10% and 90% points. Its count includes its share of the bonds, so a formally empty shell has one too.", "What a shell has below the lowest energy that is counted, as in the 2s bands of N, O and F, is left out, so its count can be short.", "Energies are from the valence-band top, and states are counted down to −12 eV. A shell may have gaps between its marks, so its centre is a mean and needn't be a level. Weight in a distant band can pull a mark far out, and the centre too.", "The shares of the highest filled and the lowest empty state are means over any states that are degenerate with them. Those within 0.3 eV can differ, since a flatter band nearby can outweigh that state.", "The rest of the states lies in shells that aren't named, such as most elements' outer s, or in no orbital, as between the atoms. Most metals' empty p shells aren't projected on, so their neighbours' counts and shares take in part of that weight.", "The empty d shell of Ca is projected on for the shares, and not for the counts.", "The d shell of Ca is wide enough to take in part of the neighbours' states, so its weight in the filled states can be too high.", "These states are calculated without spin–orbit coupling, which would split W 5d.", "The remaining notes are on the crystal's structure and ground state.", "The gap in r²SCAN is typically 20 to 30% too narrow, by our tests."], "values": {"filled_shells": {"W 5d": {"electrons_per_atom": 3.6, "centre_eV": -4.24, "lower_mark_eV": -6.3, "upper_mark_eV": -1.5}, "N 2p": {"electrons_per_atom": 4.1, "centre_eV": -3.33, "lower_mark_eV": -6.0, "upper_mark_eV": -0.8}}, "shares_within_0.3_eV_of_the_valence_band_top_percent": {"N 2p": 79, "W 5d": 12, "Ca 3d": 4, "the rest": 4}, "shares_within_0.3_eV_of_the_conduction_band_bottom_percent": {"W 5d": 63, "N 2p": 18, "Ca 3d": 13, "the rest": 6}, "shares_of_the_highest_filled_state_percent": {"N 2p": 82, "W 5d": 10, "Ca 3d": 3, "the rest": 4}, "shares_of_the_lowest_empty_state_percent": {"W 5d": 61, "Ca 3d": 18, "N 2p": 15, "the rest": 6}}, "structure": {"cell": {"a": 12.106, "b": 3.712, "c": 6.383, "beta": 103.8}, "sites": [["Ca", "4i", 0.1237, 0, 0.3334], ["W", "4i", 0.3516, 0, 0.1374], ["N", "4i", 0.178, 0, 0.981], ["N", "4i", 0.3449, 0, 0.4119], ["N", "4i", 0.4914, 0, 0.8851]], "relaxed_in": "r²SCAN", "starting_structure": "a calculated one from the Open Quantum Materials Database"}, "ground_state": {"method": "r²SCAN", "program": "our DFT code", "energy_above_hull_meV_per_atom": 72, "magnetic_order": "none"}, "run_times": {"this_property": ["Our DFT code, r²SCAN single point with density of states, 2 runs (10 atoms, 196 k-points, 2,304-point k-mesh for the density of states): 25 to 26 s each on 16 vCPUs (AMD EPYC).", "Of these, the runs added for the analysis of the shells (methods run: r²SCAN) used 6.9 vCPU-minutes.", "Of these, the runs added for the analysis of the band edges (methods run: r²SCAN) used 6.7 vCPU-minutes.", "A calculation may also rest on runs that weren't added for it."]}}